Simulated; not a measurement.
{"formula": "Er2HfS5", "space_group": "Pnma", "property": "point defect", "of": {"defect": "interstitial Hf"}, "method": {"name": "HSE06 supercell at one k-point, with the atoms held where r²SCAN left them after a search in PBEsol, and corrected for its size", "program": "VASP 6.6.1, with our DFT code for the band gap and the permittivities, and pydefect 0.10.1 for the correction"}, "notes": ["Charges from +4 to 0 were calculated, in a supercell of 64 atoms whose images lie 10.5 Å apart. There, at one mean-value k-point, away from Γ, VASP relaxed 15 defect structures with PBEsol, and then, with r²SCAN, the best at each charge that the defect held. A relaxation stops, often at its first step in the second functional, once it is predicted to gain under 4 meV more in the first or 8 meV in the second, and that gain is counted. One that runs out of steps may have up to 50 meV left. The size correction (after Kumagai and Oba) uses a static permittivity of 16.8 to 19.1 by axis.", "Each charge's spin was chosen at a k-point that splits degenerate levels, and in PBEsol unless another came close there, so a higher one may be the true one. Only its likeliest places were calculated, so a lower one may have been missed. Only the nearest neighbours are listed, so longer bonds may be left out.", "The remaining notes are on the crystal's structure and ground state.", "Er is calculated as trivalent, with its 4f electrons held in the core, so their moment and levels are left out. Its PAW file is pslibrary's, regenerated with an added f projector that was set by agreement with VASP.", "The gap in r²SCAN is typically 20 to 30% too narrow, by our tests.", "The ground state's values with spin–orbit coupling are our DFT code's without it, plus the changes that VASP finds in r²SCAN, since our DFT code can't add it with our PAW files that hold 4f electrons in the core."], "caution": "Some of these results are doubtful; see the notes after them.", "structure": {"cell": {"a": 11.498, "b": 7.657, "c": 7.207}, "sites": [["Er", "8d", 0.1793, 0.003, 0.0191], ["Hf", "4c", 0.4951, 0.25, 0.0757], ["S", "4c", 0.2078, 0.25, 0.3081], ["S", "4c", 0.3193, 0.25, 0.8299], ["S", "4c", 0.497, 0.25, 0.4485], ["S", "8d", 0.0956, 0.036, 0.6598]], "relaxed_in": "r²SCAN", "starting_structure": "a calculated one from the Materials Project"}, "values": {"host_band_gap_eV": 2.08, "stable_charges": [4, 3, 2, 1, 0], "further_charges_may_be_stable": true, "transition_levels": [{"charges": "+4/+3", "above_valence_band_eV": 0.93, "below_conduction_band_eV": 1.14}, {"charges": "+3/+2", "above_valence_band_eV": 1.16, "below_conduction_band_eV": 0.92}, {"charges": "+2/+1", "above_valence_band_eV": 1.59, "below_conduction_band_eV": 0.49}, {"charges": "+1/0", "above_valence_band_eV": null, "below_conduction_band_eV": null}]}, "ground_state": {"method": "r²SCAN", "program": "our DFT code", "energy_above_hull_meV_per_atom": 25, "magnetic_order_without_4f_moments": "none"}, "notes_on_the_results": {"notes": ["VASP then ran HSE06 on five of the defect's structures and on the perfect cell, with the atoms held. Those are the states that were stable in r²SCAN or might become so, with any other spin that lay lowest in PBEsol but that neither of the two could hold, and the hybrid hasn't tested any other charge. The valence-band top is the perfect cell's highest level, moved by r²SCAN's step from its k-point to the true top, and the gap of 2.1 eV is HSE06's by our DFT code. These values leave out spin–orbit coupling, which narrows the ground state's gap by 0.05 eV. The 4f electrons of Er are held in the core, so any band edge, level or trapping that they would bring is left out.", "A carrier is widely spread in the hybrid. In so small a cell its exchange with itself and the size correction then make its level too deep, so that isn't settled.", "As the Fermi level rises through the gap, the defect's charge goes from +4 to +3, then +2, then +1, then 0. (+4/+3) lies 0.93 eV above the valence-band top and 1.14 eV below the conduction-band bottom. (+3/+2) lies 1.16 eV above the valence-band top and 0.92 eV below the conduction-band bottom. (+2/+1) lies 1.59 eV above the valence-band top and 0.49 eV below the conduction-band bottom. (+1/0) isn't settled, and came out 1.97 eV above the valence-band top and 0.10 eV below the conduction-band bottom. No negative state was found to be stable in the gap.", "Counting from the valence-band top, the study from r²SCAN's energies, in the same gap, has (+4/+3) at 0.95 eV; (+3/+2) at 1.17 eV; (+2/+1) at 1.60 eV; (+1/0) not settled.", "At a charge of +4, it has 4 S at 2.27 to 2.41 Å. At a charge of +3, with one unpaired electron and 72% of the atoms' spin on one Hf and one Er, it has 6 S at 2.31 to 2.72 Å. At a charge of +2, with two unpaired electrons and 81% of the atoms' spin on two Hf and one Er, it has 6 S at 2.36 to 2.69 Å and 1 Er at 2.86 Å. At a charge of +1, with one unpaired electron and 60% of the atoms' spin on two Hf, it has 6 S at 2.35 to 2.83 Å. At a charge of 0, it has 6 S at 2.35 to 2.83 Å and 1 Er at 2.86 Å.", "At a charge of 0 a carrier has a wide orbital, which in so small a cell gains up to 0.10 eV too much by exchange with itself, so it may be bound that much less.", "Where Hf has a partly filled d or f shell, its levels are less sure, since its structures and spins come from semilocal functionals, and a hybrid too can misplace such a shell. No run was made at a negative charge, since the search stops where PBEsol shows no level of the defect's own for more electrons, so such a state isn't ruled out.", "In r²SCAN another spin lay about as low at a charge of +2. The hybrid may not have been run with that spin, so such a charge may be more stable than it seems here.", "The charge +3 is stable by only 0.11 eV, which is within this method's error, so it may not be stable at all."], "on_the_method": {"known_error": "This sort of defect wasn't checked systematically, but donors' levels deeper than 0.1 eV were 0.3 eV from measured ones on average, and anion vacancies' 0.5 eV."}}, "run_times": {"this_property": ["Our DFT code, r²SCAN single point (32 atoms, 18 k-points): 33 s on 4 vCPUs (Intel Xeon).", "Our DFT code, HSE06 single point (32 atoms, 18 k-points): 3.0 min on 32 vCPUs (Intel Xeon).", "Our DFT code, r²SCAN single point with band energies (32 atoms, 32 k-points, bands at 4 k-points): 16 s on 16 vCPUs (AMD EPYC).", "Our DFT code, r²SCAN DFPT Γ-point phonons, permittivity and Born charges with their ground state (32 atoms, 24 k-points, 144-point k-mesh for the field's response in a reduced basis): 31 min on 16 vCPUs (AMD EPYC).", "pydefect, finite-size charge corrections, 22 runs: 2 to 3 s each on 4 vCPUs, summing to 56 s.", "Its runs, timed or not, include those on the perfect crystal, and the semilocal search for the defect's structures."]}}